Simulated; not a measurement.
{"formula": "La3CuSiS7", "space_group": "P6_3", "property": "doping limits", "method": {"name": "r²SCAN supercells of the charged native defects, at one k-point, corrected for their size, and set against HSE06's band edges", "program": "VASP 6.6.1, with our DFT code for the band edges and the permittivity, and pydefect 0.10.1 for the correction", "known_error": "Where two crystals' limits differed by 0.75 eV or more, the one with the lower value had reached the higher measured carrier density in 26 of 26 p-type pairs, mostly against three oxides, and 36 of 47 n-type ones, and in wide gaps the limits can be too hopeful by 0.7 eV or more."}, "notes": ["The limits are from vacancies of La, Cu, Si and S; the vacancy of a whole SiS₄ ion; interstitial La, Cu, Si and S; the antisites S on La, S on Cu, S on Si, La on S, La on Cu, Cu on S, Si on La, Si on Cu, Cu on La, Cu on Si and Si on S. Net charges are in brackets, with any spin. With its electrons paired, each is taken at its usual charges, or, if it has none, at growing charges of both signs, up to one that is too great for it, and beyond 4 only as far as its ions' full charges lead. Unpaired electrons are tried where one of those states has a level for them. A listed state needn't be the defect's stable one anywhere in the gap, and at a high charge may include carriers that the host traps beside it. No molecular ion was calculated as an interstitial. The supercell has 48 atoms, and its images lie 10.4 Å apart. There, at one mean-value k-point, away from Γ, VASP relaxed 133 defect structures with PBEsol, and then, with r²SCAN, each defect's best at each charge that it held. A relaxation stops, often at its first step in the second functional, once it is predicted to gain under 4 meV more in the first or 8 meV in the second, and that gain is counted. One that runs out of steps may have up to 50 meV left. The size correction (after Kumagai and Oba) uses a static permittivity of 14.1 to 15.8 by axis.", "A limit is the Fermi level at which the first of these native defects costs nothing, and says nothing of whether a dopant dissolves or is shallow.", "Aligned by the mean electrostatic potential, HSE06's valence-band top lies 0.49 eV below r²SCAN's, and its conduction-band bottom 0.14 eV above r²SCAN's, whose gap is 2.04 eV with the supercell's settings. HSE06 can make a gap this wide too narrow, and both limits too hopeful. In our tests the limits were up to 0.7 eV too hopeful in main-group oxides and nitrides, and the gaps fell shortest in salts, while those of titanates and a tantalate were about right. The chemical potentials are bounded by the crystal's competing phases, calculated in our DFT code with r²SCAN at 0 K. Any lower form of its own formula is ignored.", "The remaining notes are on the crystal's structure and ground state.", "r²SCAN puts Cu's and Ag's filled d levels too high, so such a compound's gap is typically 0.6 to 1.1 eV too narrow, and can close."], "caution": "Some of these results are doubtful; see the notes after them.", "structure": {"cell": {"a": 10.358, "c": 5.851}, "sites": [["La", "6c", 0.1233, 0.3568, 0], ["Cu", "2a", 0, 0, 0.0223], ["Si", "2b", "1/3", "2/3", 0.4138], ["S", "2b", "1/3", "2/3", 0.7732], ["S", "6c", 0.0843, 0.2466, 0.5135], ["S", "6c", 0.1161, 0.5899, 0.2752]], "relaxed_in": "r²SCAN", "starting_structure": "a calculated one from the Materials Project"}, "values": {"host_band_gap_eV": 2.67, "p_type_limit_above_valence_band_eV": -0.05, "n_type_limit_below_conduction_band_eV": 0.34, "growth_for_these_limits": "the best for each doping", "are_only_lower_bounds": true}, "ground_state": {"method": "r²SCAN", "program": "our DFT code", "energy_above_hull_meV_per_atom": 0, "magnetic_order": "none"}, "notes_on_the_results": {"notes": ["p-type limit: −0.05 eV, counted from the valence-band top into the gap, and so inside the band. Only with the Fermi level there would interstitial Cu (+) and Si on Cu (3+) cost nothing. In a gap this wide, the error in that edge leaves it open whether p-type doping is hindered. This is in the growth that favours p-type doping most, with chemical potentials, counted from the elements at 0 K, of −6.21 eV for La, −0.45 eV for Cu, −2.89 eV for Si and −0.12 eV for S, in equilibrium with solid CuS from the Materials Project and solid LaS₂ from the Materials Project.", "In that growth, with the Fermi level at the valence-band top, the formation energies, in the order in which the donors would pin it, are 0.05 eV for interstitial Cu (+), 0.16 eV for Si on Cu (3+), 0.25 eV for the S vacancy (2+), 0.80 eV for S on Cu (3+), 0.68 eV for S on Si (2+), 1.02 eV for Cu on S (3+), 1.53 eV for the SiS₄ vacancy (4+), 1.12 eV for Si on Cu (2+, spin 1/2), 2.30 eV for interstitial Si (4+), 1.31 eV for S on Cu (2+, spin 1/2), 1.35 eV for La on Cu (2+), 3.48 eV for La on S (5+), 2.74 eV for interstitial La (3+), 1.95 eV for Cu on S (2+, spin 1/2), 3.20 eV for interstitial Si (3+, spin 1/2), 4.28 eV for La on S (4+, spin 1/2), 1.10 eV for S on Cu (+), 2.49 eV for S on La (2+, spin 1/2), 1.43 eV for S on Si (+, spin 1/2), 3.02 eV for Si on La (2+, spin 1/2), 4.82 eV for La on S (3+), 4.22 eV for interstitial La (2+, spin 1/2), 2.30 eV for Cu on S (+), 2.34 eV for S on La (+), 2.55 eV for the S vacancy (+, spin 1/2), 2.87 eV for Si on La (+), 6.04 eV for La on S (2+, spin 1/2) and 7.94 eV for La on S (+, spin 1). Where a defect costs more at a greater charge, by these energies it never takes that charge with the Fermi level in the gap. Interstitial Cu (+) has 4 S at 2.22 to 2.50 Å and 1 Si at 2.66 Å.", "n-type limit: 0.34 eV, counted from the conduction-band bottom into the gap. With the Fermi level there, the Cu vacancy (−) costs nothing. This is in the growth that favours n-type doping most, with chemical potentials, counted from the elements at 0 K, of −4.17 eV for La, 0.00 eV for Cu, −0.40 eV for Si and −1.41 eV for S, in equilibrium with elemental Cu, solid La₂S₃ from the Materials Project and solid Cu₄Si from our own calculations.", "In that growth, with the Fermi level at the conduction-band bottom, the formation energies, in the order in which the acceptors would pin it, are −0.34 eV for the Cu vacancy (−), −0.79 eV for Cu on Si (3−), 0.02 eV for the La vacancy (3−), 0.40 eV for the Si vacancy (4−), 0.22 eV for Cu on Si (2−, spin 1/2), 0.55 eV for Cu on La (2−), 2.07 eV for S on La (5−), 1.18 eV for interstitial S (2−), 2.43 eV for S on La (4−, spin 1/2), 2.08 eV for the Si vacancy (3−, spin 1/2), 1.40 eV for the La vacancy (2−, spin 1/2), 2.66 eV for S on La (3−), 2.44 eV for Si on S (2−), 4.28 eV for Cu on S (3−), 3.32 eV for S on La (2−, spin 1/2), 3.64 eV for Cu on S (2−, spin 1/2), 2.21 eV for Cu on La (−, spin 1/2), 2.47 eV for interstitial S (−, spin 1/2), 7.92 eV for La on S (3−, spin 1), 2.68 eV for Cu on S (−), 2.86 eV for Si on S (−, spin 1/2), 7.21 eV for La on S (2−, spin 3/2), 4.35 eV for S on La (−) and 7.64 eV for La on S (−). Where a defect costs more at a greater charge, by these energies it never takes that charge with the Fermi level in the gap. Around the Cu vacancy (−), its 3 nearest S (at first 2.25 Å away) move about 0.1 Å outwards.", "S on La (3+) and La on Cu (3+) are left out, since each doesn't hold that charge here, and takes electrons from the valence band or from distant atoms. The S vacancy (2−) and the S vacancy (−) are left out, since each doesn't hold that charge here, and gives electrons to the conduction band or to distant atoms. Whether a defect holds a charge was tested only in PBEsol or r²SCAN, so a state that is left out might be held with the Fermi level between r²SCAN's band edge and HSE06's. The p-type limit lies beyond r²SCAN's own band edge, so such a state could pin the Fermi level sooner. A hole or an electron in a wide orbital that is made of a band's own states is taken to move with that band's edge from r²SCAN to HSE06. The formation energies above include that change, which is 0.49 eV for S on La (2+, spin 1/2), 0.49 eV for S on Cu (2+, spin 1/2), 0.49 eV for Si on La (2+, spin 1/2), 0.49 eV for the Si vacancy (3−, spin 1/2), 0.29 eV for La on S (−), 0.14 eV for La on S (3−, spin 1), 0.29 eV for Cu on S (3−) and 0.14 eV for Cu on S (2−, spin 1/2).", "A self-trapped hole in the perfect crystal, which isn't counted here, costs nothing with the Fermi level perhaps 0.19 eV above the valence-band top, so by this method it pins the Fermi level there first."]}, "run_times": {"this_property": ["Our DFT code, r²SCAN single point (24 atoms, 36 k-points): 25 s on 4 vCPUs (AMD EPYC).", "Our DFT code, HSE06 single point with band energies (24 atoms, 36 k-points, bands at 2 k-points): 3.6 min on 32 vCPUs (AMD EPYC).", "Our DFT code, r²SCAN single point with band energies (24 atoms, 45 k-points, bands at 4 k-points): 33 s on 4 vCPUs (AMD EPYC).", "Our DFT code, r²SCAN DFPT Γ-point phonons, permittivity and Born charges with their ground state (24 atoms, 45 k-points, further k-points of its own for the field's response): 2.7 min on 16 vCPUs (AMD EPYC).", "pydefect, finite-size charge corrections, 189 runs: 1 to 4 s each on 4 vCPUs, summing to 6.4 min.", "Its runs, timed or not, include those on the perfect crystal, and any on an element, but not those behind its hull of competing phases."]}}